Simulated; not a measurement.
{"formula": "Sr2RhH5", "space_group": "I4mm", "property": "spin–orbit splittings at the band edges", "method": {"name": "r²SCAN with spin–orbit coupling", "program": "dft", "known_error": "In our tests on 11 semiconductors with no atom heavier than tellurium, r²SCAN's split-off energies were typically 5% under the measured ones (in Carrier and Wei, arXiv:cond-mat/0403409), while its gaps are usually too narrow, and its spin splittings have had only one test against measurement (Sakano et al., arXiv:1205.3005)."}, "notes": ["The bands, and so the gap, were made self-consistent with spin–orbit coupling, with no atom moved.", "Coordinates of k are in the reciprocal axes of the conventional cell."], "values": {"r²SCAN_gap_without_the_coupling_eV": 0.76, "r²SCAN_gap_with_the_coupling_eV": 0.76, "valence_top_at": "near k = (0.45, 0.43, 0)", "conduction_bottom_at": "zone-boundary point k = (0, 0, 1)", "valence_spin_splitting_meV": 5, "conduction_spin_splitting_meV": 0, "conduction_spin_splitting_coefficient_α_eV_Å": 0.07}, "structure": {"cell": {"a": 5.332, "c": 7.748}, "sites": [["Sr", "4b", 0, 0.5, 0], ["Rh", "2a", 0, 0, 0.2418], ["H", "2a", 0, 0, 0.0095], ["H", "8c", 0.2216, 0.2216, 0.2552]], "relaxed_in": "r²SCAN", "starting_structure": "a calculated one from the Materials Project"}, "ground_state": {"method": "r²SCAN", "program": "dft", "energy_above_hull_meV_per_atom": 0, "magnetic_order": "none"}, "notes_on_the_results": {"notes": ["Without the coupling, neither edge is a threefold level that lies clear of the other bands, so no split-off energy is given.", "Spins at the valence edge: the band's two branches lie 5.5 meV apart. The edge lies 0.106 Å⁻¹ from the zone-boundary point k = (0.5, 0.5, 0), where time reversal makes them meet, and 5.0 meV higher than the band there. Near that point they part by 2αk, with α of 0.14 eV Å along [1 −1 0] and next to nothing across it. But the edge lies in a direction in which they part far less, so it has been moved by something else, and no linear coefficient describes it.", "Spins at the conduction edge: the band's two branches lie within 1 meV of each other. Near the zone-boundary point k = (0, 0, 1) they part by 2αk, with a linear coefficient α of 0.07 eV Å across [0 0 1] and next to nothing along it. The spins circle round the point at right angles to k, in Rashba's pattern. Their component along any one axis makes up at most 50% of their squared length, with each direction of k weighted by its splitting squared. Rashba's pattern makes up 100% of the spins' squared length, with the same weights.", "The remaining notes are on the crystal's structure and ground state.", "At its size, the gap in r²SCAN is typically 20 to 40% too narrow, by our tests, and can be under half the real one."]}, "run_times": {"this_property": ["r²SCAN+SOC single point with band energies (8 atoms, 5×5×5 k-mesh, with a search for the band edges over many further k-points): 13 s on 16 vCPUs (Intel Xeon)."]}}